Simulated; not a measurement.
{"formula": "FePtCu", "space_group": "P2_1/m", "property": "magnetic ground state among collinear orders", "method": {"name": "r²SCAN", "program": "dft", "known_error": "On metals of V to Ni other than oxides and halides in our tests, it told rightly whether a magnet has a net moment or is an antiferromagnet in 82 of 96, made strong magnets' net moments 14% too large on average, and gave moments to 13 of 22 that have no magnetic order. Its competing phases and elements may have used any of our builds. Put on one zero, their energies agreed within 0.13 meV per atom in nine of ten, but about one magnetic run in fifty ended in another state."}, "notes": ["The moments are spins alone, and a site's is that within a sphere whose radius is about 0.4 of its atom's shortest bond.", "The values with spin–orbit coupling rest on a further run, with no atom moved and the spins started along c. All the others leave it out.", "Moments that are too large can reverse the polarisation's sign, as they do in iron.", "r²SCAN puts the magnetic metals Cr, Fe and Co too low in energy beside many of their compounds, so one that has been made can seem unstable, most of all where that element is among its competing phases.", "In our tests r²SCAN made most magnetic metals' net moments too large, a few by over half. A weak moment can be several times too large, and even a large one may not be real."], "caution": "Some of these results are doubtful; see the notes after them.", "values": {"magnetic_order": "ferromagnetic", "kind_of_order_is_decided_in_this_method": true, "net_moment_μB_per_formula_unit": 3.41, "magnetisation_T": 1.0, "site_moments_μB": {"Fe": 3.2, "Pt": 0.31, "Cu": 0.05}, "spin_polarisation_at_fermi_level_percent": -37, "with_spin_orbit": {"sizes_of_spin_moments_μB": {"Fe": 3.18, "Pt": 0.29}, "net_spin_moment_μB_per_formula_unit": 3.34}, "without_it_on_the_same_k_points": {"sizes_of_spin_moments_μB": {"Fe": 3.18, "Pt": 0.29}, "net_spin_moment_μB_per_formula_unit": 3.35}, "list_of_orders": [{"order": "parallel spins", "energy_meV_per_magnetic_atom": 0}, {"order": "spins opposed in none of the Fe–Fe pairs at 2.73 Å, all at 3.65 Å and none at 4.45 Å", "energy_meV_per_magnetic_atom": 128}, {"order": "spins opposed in none of the Fe–Fe pairs at 2.73 Å, none at 3.65 Å and all at 4.45 Å", "energy_meV_per_magnetic_atom": 137}, {"order": "spins opposed in all of the Fe–Fe pairs at 2.73 Å, none at 3.65 Å and none at 4.45 Å", "energy_meV_per_magnetic_atom": 139}]}, "structure": {"cell": {"a": 4.546, "b": 4.373, "c": 4.56, "beta": 119.23}, "sites": [["Fe", "2e", 0.1897, 0.25, 0.0218], ["Pt", "2e", 0.5135, 0.25, 0.6889], ["Cu", "2e", 0.8527, 0.25, 0.3514]], "relaxed_in": "r²SCAN", "starting_structure": "a calculated one from the Alexandria database"}, "ground_state": {"method": "r²SCAN", "program": "dft", "energy_above_hull_meV_per_atom": 57}, "notes_on_the_results": {"notes": ["By their coarse meshes of k-points, the list's energies can be several meV off.", "The polarisation is averaged over about 0.1 eV, and is negative since it favours the minority spin.", "This is the lowest state found from 14 collinear starts. The list's distances and energies, per Fe, are from rougher runs with fewer k-points, on the structure relaxed from parallel spins. With the two compared states relaxed and with the full k-points, the best other state lies 120 meV per Fe higher. The list leaves out further states, from +148 up."]}}